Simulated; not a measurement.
{"formula": "C13H8ClCuN5O", "space_group": "P2_1/m", "property": "band gap and magnetic moments under pressure", "method": {"name": "r²SCAN+rVV10, from cells of slightly less and more volume with the shape and atoms relaxed, at 0 K", "program": "dft", "known_error": "In our tests of r²SCAN on nine mostly stiff crystals without moments, the gap's dE/d ln V was on average 1.0 eV from the measured one and its dE/dP 7 meV per GPa, though a soft crystal's error per GPa can be many times that, and those tests say nothing of a magnet's slopes."}, "notes": ["Its molecules, chains or layers are only weakly bound to one another, so the modulus, and any slope per GPa, is rough.", "The remaining notes are on the crystal's structure and ground state.", "r²SCAN binds monovalent Cu in halides too weakly against divalent Cu and the metal, by 0.3 to 0.5 eV for each Cu atom in our tests against measurement. So it makes the real CuCl, CuBr and CuI unstable, and halides with less Cu too stable.", "Without a U, the gap in r²SCAN+rVV10 of a compound with moments on an open d shell can be several times too narrow.", "r²SCAN+rVV10 can choose the wrong magnetic order, or give one to a crystal that really has none."], "caution": "Some of these results are doubtful; see the notes after them.", "values": {"gap_slope_with_pressure_meV_per_GPa": -9.1, "gap_slope_with_log_volume_eV": 0.15, "least_direct_gap_slope_with_log_volume_eV": 0.02, "log_moment_slope_with_log_volume": null, "hydrostatic_bulk_modulus_GPa": 16.9}, "structure": {"cell": {"a": 3.66, "b": 13.648, "c": 11.7, "beta": 94.7}, "sites": [["Cu", "2e", 0.0939, 0.25, 0.1739], ["C", "2e", 0.5941, 0.25, 0.5203], ["C", "4f", 0.0257, 0.0908, 0.735], ["C", "4f", 0.0766, 0.5797, 0.6953], ["C", "4f", 0.1186, 0.5665, 0.1627], ["C", "4f", 0.1258, 0.0165, 0.6625], ["C", "4f", 0.1625, 0.0317, 0.136], ["C", "4f", 0.1778, 0.6657, 0.6283], ["O", "2e", 0.4533, 0.25, 0.612], ["N", "2e", 0.9005, 0.25, 0.3197], ["N", "4f", 0.0677, 0.1032, 0.2051], ["N", "4f", 0.3282, 0.6605, 0.5314], ["H", "4f", 0.0667, 0.1661, 0.7107], ["H", "4f", 0.2, 0.6226, 0.1043], ["H", "4f", 0.2466, 0.033, 0.5831], ["H", "4f", 0.2786, 0.0555, 0.0583], ["Cl", "2e", 0.4736, 0.25, 0.034]], "relaxed_in": "r²SCAN+rVV10", "starting_structure": "a measured one from the Crystallography Open Database"}, "ground_state": {"method": "r²SCAN+rVV10", "program": "dft", "energy_above_hull_meV_per_atom": 219, "band_gap_eV": 1.68, "magnetic_order": "antiferromagnetic", "kind_of_order_is_decided_in_this_method": false}, "notes_on_the_results": {"notes": ["With 2% less and more volume (steps of 0.02 in ln V), and the shape and atoms relaxed, in the same magnetic order, the pressure changes by +0.37 and −0.31 GPa, which is a bulk modulus of 16.9 GPa. Each 1% of volume changes a by 0.42%, b by 0.21% and c by 0.34%, and the angles too.", "The r²SCAN+rVV10 gap changes by −4 meV when squeezed and by +2 meV when stretched, so dE/d ln V is 0.15 eV and dE/dP is −9.1 meV per GPa.", "The least direct gap changes by −1 meV when squeezed and by 0 meV when stretched, so its dE/d ln V is 0.02 eV and its dE/dP is −1.1 meV per GPa.", "The moments are too weak for a slope, at 0.042 μB per atom. From the squeezed cell to the stretched one, the integral of the spin density's size is 0.042, 0.042 and 0.042 μB per atom.", "A slope of under 1 eV in the volume is within the method's error, so even its sign is unsure.", "The remaining notes are on the crystal's structure and ground state.", "The magnetic order is undecided, since the lowest states are too close to rank with confidence.", "The gap depends on the order: in r²SCAN+rVV10 and on the same k-points, another state, with a net moment of 1.0 μB per formula unit, has a gap that is 0.11 eV narrower."]}, "run_times": {"this_property": ["r²SCAN+rVV10 relaxation in a fixed cell, 9 runs (58 atoms, 72 k-points, spin-polarised): from 2.0 min (4 steps) to 8.8 min (9 steps) on 16 vCPUs (Intel Xeon), summing to 37 min.", "r²SCAN+rVV10 single point with band energies, 3 runs (58 atoms, 72 k-points, spin-polarised): from 88 s (bands at 27 k-points) to 2.8 min (bands at 28 k-points) on 16 vCPUs (Intel Xeon), summing to 6.5 min.", "Together these used 11 vCPU-hours."]}}